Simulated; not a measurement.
{"formula": "Ru2P", "space_group": "Pnma", "property": "optical response and colour of a metal", "method": {"name": "r²SCAN", "program": "dft", "known_error": "In our tests on 21 metals, its reflectance near 633 nm missed the measured one by 4 percentage points in the median, but by 19 to 28 in copper, TiN and AuAl₂, and in an earlier test by 38 in VN."}, "notes": ["The spectrum is that of independent particles, without local fields or spin–orbit coupling. The free electrons' damping isn't calculated, but taken as 0.1 eV. The transitions between bands are smeared by 0.1 eV, and their lifetimes, which would smooth peaks and dips, are left out.", "A reflectance is a flat surface's at normal incidence, and the colour is that of its mirror reflection in daylight. They and ε are means over polarisations. The film is free-standing and has that mean ε, and the sunlight is AM1.5G. The sphere is far smaller than the wavelength, and a value for a range is a mean over photon energy.", "The lowest plasmon is taken as the first energy at which ε₁ rises through zero with an ε₂ under 2, or under 5 if that zero is sharp."], "caution": "The crystal's structure or ground state is in some doubt; see the notes after the results.", "values": {"unscreened_plasma_energy_of_free_electrons_eV": 2.32, "least_unscreened_plasma_energy_over_polarisations_eV": 2.06, "polarisation_of_plasmon_and_onset": "along a", "lowest_plasmon_eV": null, "interband_onset_eV": null, "reflectance_percent": {"450 nm": 55, "550 nm": 58, "633 nm": 60, "650 nm": 60}, "permittivity_at_633_nm": {"ε1": 2.8, "ε2": 32}, "interband_ε2": {"0.5 eV": 60, "0.75 eV": 48, "1 eV": 41, "1.25 eV": 28, "1.5 eV": 31, "2 eV": 31, "3 eV": 16, "5 eV": 11}, "colour_CIELAB": {"L*": 81, "a*": 0, "b*": 3, "C*": 3}, "sunlight_absorbed_by_an_opaque_piece_percent": 42, "daylight_through_a_10_nm_film_percent": 16, "width_of_hyperbolic_range_eV": 0.0, "absorption_of_a_small_sphere_in_water_um2_per_um3": {"400 to 700 nm": 12, "700 to 1350 nm": 3.5}, "mean_interband_ε2_from_800_to_2500_nm": 39}, "structure": {"cell": {"a": 5.842, "b": 3.86, "c": 6.992}, "sites": [["Ru", "4c", 0.0133, 0.25, 0.1503], ["Ru", "4c", 0.1387, 0.25, 0.5788], ["P", "4c", 0.2502, 0.25, 0.8891]], "relaxed_in": "r²SCAN", "starting_structure": "a measured one from the Crystallography Open Database"}, "ground_state": {"method": "r²SCAN", "program": "dft", "energy_above_hull_meV_per_atom": 21, "magnetic_order": "none"}, "notes_on_the_results": {"notes": ["The free electrons' plasma energy is 2.32 eV (2.6 along a, 2.1 along b and 2.3 along c). The plasmon is given for light polarised along a, where the crystal conducts best. That polarisation's ε₁ first rises through zero at 0.55 eV, but with an ε₂ of 45 that is too damped to count as a plasmon. That polarisation has no plasmon up to 24 eV.", "For light polarised along a, the ε₂ of the transitions between bands is already over 1 at 0.3 eV, the lowest energy that is looked at, so no onset is given.", "At 633 nm, by axis, ε is 3.5 + 33i along a, −6.9 + 36i along b and 12 + 28i along c. Depending on the polarisation, it reflects 60% along a, 66% along b and 55% along c, a contrast of 11 points.", "The absorption of a small sphere of it in water has no strong, clear peak between 0.5 and 5 eV, but rises to 45 μm² per μm³ by 5 eV. The sphere's plasmon needs ε₁ near −3.5 and a small ε₂.", "From 4.15 eV to 6.09 eV, ε₁ is negative for one polarisation and positive for another, and that is the widest of several such stretches. But to count as hyperbolic it has to be larger in size than ε₂ in both, and no such range is 0.05 eV wide. Within that stretch it comes nearest at 5.76 eV, where ε is −1.2 + 8.9i along a, 1.3 + 9.5i along b and −0.45 + 10i along c.", "The remaining notes are on the crystal's structure and ground state.", "Learned potentials relaxed some other structures of this formula and put them higher, and DFT didn't calculate them, so one may still be lower."]}, "run_times": {"this_property": ["r²SCAN single point with independent-particle optics (12 atoms, 400 k-points, 90 empty bands): 56 min on 4 vCPUs (AMD EPYC)."]}}